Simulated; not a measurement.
{"film": "amorphous Ga₂O₃", "defect": "one added H", "method": "Plane-wave PAW DFT in VASP 6.6.1, with the potentials In_d, Ga_d_GW, Zn, O and H, at 450 eV, in a periodic amorphous cell of about 72 metal atoms, made self-consistent at the one k-point (¼, ¼, ¼). Each run begins with a rough one in PBEsol, which in a charged cell gives a BRMIX warning, as it starts from neutral atoms. Every run is a single point at a structure that r²SCAN relaxed in our DFT code, in a cell that a learned potential had quenched. A defect's structure is a minimum from a search about one site. It needn't be the lowest there, nor its charge the stable one. The cell has one defect for about 100 O, and a uniform background cancels any charge. Its O are matched to the perfect film's by the least movement, which also names any vacant site, and a distance from the defect is from the nearest of that site and its H. r²SCAN and LAK are meta-GGAs, and HSE06 is a screened hybrid. A quadrupole coupling, as NMR sees it, is C_Q = eQV_zz/h, where V_zz is the largest principal value in size of the electric field gradient at the nucleus, with the atoms at rest and no spin. η is that tensor's asymmetry, from 0 to 1, and near 1 the sign of C_Q means little. Q is 2.85783 for ²H, −25.58 for ¹⁷O, 772 for ¹¹⁵In, 107 for ⁷¹Ga and 122 for ⁶⁷Zn, in mb (Pyykkö, Mol. Phys. 116, 1328, 2018), the last good to 8%. The cores are frozen, so their polarisation is left out. The atoms described are any H, any hydroxyl's O, the nearest metal to any H on metal and, where electrons are trapped, the nearby metal or pair of metals whose spheres gain most s electrons in r²SCAN. Beside an H, those must also match the metals that hold the electrons in our DFT code. If that leaves no O or no metal, the most changed one is added, which is that within 4 Å whose 1s level the defect moves most, up or down. In, Ga and Zn count as bonded to O within 2.65, 2.35 and 2.5 Å, and to H within 2.45, 2.2 and 2.25, and H to O within 1.3.", "film's_making": "The film is modelled by 8 cubic, periodic and stoichiometric cells of 180 atoms, with no surface and no hydrogen of their own. A learned potential cooled each from a melt, at 10 K/ps from 1,900 to 700 K, at no pressure. r²SCAN relaxed the cells to zero pressure, though a cube keeps a shear stress of about 1 GPa, and aged them: it put a vacancy (neutral, and +2) or a proton at each O, or a hydride beside each metal atom, relaxed, undid that and relaxed again, and kept any form that was over 0.04 eV lower with no O–O or metal–metal bond. A wider search can still find lower ones. A sputtered or ALD film isn't made so, and its structure may differ.", "known_errors": "Against PySCF's r²SCAN with all electrons in 11 small molecules, the gradients at In, Ga and Zn were on average 10 to 12% too small with the usual potentials, and 2 to 4% with semicore ones, which free the next s and p shells. With either they were about 4% too small at O, and 3% too large at H. In four cells of amorphous InGaZnO₄, semicore potentials raised In's by 10%, Ga's by 9% and Zn's by 4%. No value here is corrected for that. In five defects' cells with the usual potentials, a cutoff of 600 eV or four k-points moved an element's in r²SCAN by under 1% on average. No larger cell was tried, and no second code has repeated a film.", "lab_check": "Against seven measured couplings of Zn, Ga and O in crystalline oxides and hydroxides, r²SCAN's median miss was 20%, which misses our bar of 15%, LAK's 20% and HSE06's 18%. r²SCAN's were 20 to 26% too small at three Ga, 43% at the one Zn, and up to 17% too large at three O. With semicore potentials, which we tried afterwards, its median miss was 18%. We found none at In or H, or in a film.", "series": "Quadrupole couplings: added H atoms in amorphous Ga₂O₃", "cell": {"name": "cell 6, site 126", "atoms_with_no_defect": "Ga72 O108", "side_Å": 12.91, "film's_density_g/cm³": 5.26}, "charge": "−1", "hydrogen_is": "a hydroxyl", "atoms_within_4_Å_of_the_defect_or_described_below,_by_their_numbers_in_this_cell,_xyz_in_Å": "H 180: 0.00 0.00 0.00; O 79: -0.80 -0.26 -0.50; O 164: 1.97 0.34 0.13; Ga 20: -2.30 -0.65 0.45; Ga 47: -0.60 -0.03 -2.52; O 149: -1.57 -0.82 2.09; O 145: -0.62 1.78 2.03; O 72: 0.53 -1.62 -2.30; Ga 45: 2.55 -0.82 1.42; O 118: 2.41 -2.30 -0.06; Ga 8: -1.38 2.24 -2.08; Ga 64: 1.16 2.12 2.34; O 126: 1.43 -2.14 2.16; Ga 22: 2.31 -1.73 -1.77; Ga 43: 2.82 1.88 -0.26; O 122: 2.08 0.56 2.81; O 169: -0.76 -3.34 1.11; O 128: -2.27 2.76 -0.52; O 143: 1.78 3.03 0.84; Ga 52: 1.10 -3.40 0.69; O 130: -2.95 -2.26 -0.20; Ga 38: -1.63 0.62 3.31; Ga 31: -1.90 2.96 1.35; O 105: -1.99 -1.26 -3.12; O 178: -3.89 0.25 0.52; Ga 60: -1.49 -2.56 2.65; O 163: 3.24 -0.20 -2.34; O 177: 0.71 0.58 -3.89", "about_this_form": ["Its H is bonded as at charge +1, and metals nearby trap the two further electrons. Except in Ga-rich films with no In, such forms nearly always lie over their site's form at +1 in HSE06, even with the Fermi level at the conduction edge.", "The film doesn't go back once this defect is undone, so its changes include a lasting rearrangement."], "nuclei": [{"nucleus": "²H of atom 180", "is": "a hydroxyl's H", "neighbours_(and_how_many_O_each_metal_has)": "nearest O at 0.979 and 2.00 Å; its O has Ga at 1.82 Å (4 O), Ga at 2.04 Å (4 O)", "C_Q_MHz": {"r²SCAN": 0.254, "LAK": 0.254, "HSE06": 0.255}, "η": {"r²SCAN": 0.07, "LAK": 0.07, "HSE06": 0.07}}, {"nucleus": "¹⁷O of atom 79", "is": "a hydroxyl's O", "neighbours_(and_how_many_O_each_metal_has)": "Ga at 1.82 Å (4 O), Ga at 2.04 Å (4 O); H at 0.979 Å", "from_the_defect_Å": 0.98, "in_the_perfect_film": "Ga at 1.86 Å (4 O), Ga at 1.89 Å (5 O), Ga at 1.96 Å (4 O)", "moved_from_there_Å": 0.97, "in_the_perfect_film_in_r²SCAN": {"C_Q_MHz": 5.96, "η": 0.82}, "C_Q_MHz": {"r²SCAN": 7.4, "LAK": 7.17, "HSE06": 7.55}, "η": {"r²SCAN": 0.91, "LAK": 0.99, "HSE06": 0.89}}, {"nucleus": "⁷¹Ga of atom 47", "is": "a metal with a share of the trapped electrons", "neighbours": "O at 1.95, 1.97, 1.99 and 2.04 Å; nearest metal Ga at 2.44 Å", "from_the_defect_Å": 2.59, "in_the_perfect_film": "O at 1.86, 1.88, 1.89, 1.94 and 2.19 Å; nearest metal Ga at 2.77 Å", "moved_from_there_Å": 0.27, "s_electrons_gained_in_r²SCAN": 0.11, "in_the_perfect_film_in_r²SCAN": {"C_Q_MHz": 9.1, "η": 0.76}, "C_Q_MHz": {"r²SCAN": -27.6, "LAK": -28.9, "HSE06": -28.9}, "η": {"r²SCAN": 0.63, "LAK": 0.6, "HSE06": 0.61}}, {"nucleus": "⁷¹Ga of atom 8", "is": "a metal with a share of the trapped electrons", "neighbours": "O at 1.85, 1.87 and 1.90 Å; nearest metal Ga at 2.44 Å", "from_the_defect_Å": 3.36, "in_the_perfect_film": "O at 1.78, 1.81, 1.84 and 1.96 Å; nearest metal Ga at 2.77 Å", "moved_from_there_Å": 0.34, "s_electrons_gained_in_r²SCAN": 0.1, "in_the_perfect_film_in_r²SCAN": {"C_Q_MHz": 33.8, "η": 0.57}, "C_Q_MHz": {"r²SCAN": -22.7, "LAK": -24.1, "HSE06": -24.0}, "η": {"r²SCAN": 0.67, "LAK": 0.63, "HSE06": 0.64}}], "other_atoms_within_4_Å": {"columns": "the atom (and its neighbours), its distance from the defect in Å, C_Q in MHz in the perfect film in r²SCAN, the same here in r²SCAN, LAK and HSE06, and η here in r²SCAN", "rows": ["O 164 (Ga2) 2.00 -4.63 4.88 4.71 4.99 0.83", "Ga 20 (4 O) 2.43 13.4 15.5 15.3 16.1 0.88", "O 149 (Ga3) 2.74 5.43 5.66 5.29 5.84 0.11", "O 145 (Ga3) 2.77 4.91 4.93 4.54 5.13 0.71", "O 72 (Ga3) 2.86 5.61 6.35 5.95 6.56 0.32", "Ga 45 (5 O) 3.03 -21.5 -17.0 -17.1 -17.6 0.66", "O 118 (Ga3) 3.33 3.57 4.07 3.84 4.24 0.64", "Ga 64 (4 O) 3.36 -11.7 -10.6 -10.6 -11.0 0.09", "O 126 (Ga3) 3.36 5.09 5.00 4.61 5.21 0.26", "Ga 22 (4 O) 3.39 -18.9 -15.0 -15.1 -15.4 0.16", "Ga 43 (4 O) 3.39 -19.8 -20.2 -20.2 -21.1 0.87", "O 122 (Ga3) 3.54 5.92 5.71 5.33 5.92 0.37", "O 169 (Ga3) 3.60 6.30 6.34 5.99 6.51 0.07", "O 128 (Ga3) 3.61 5.63 5.59 5.16 5.78 0.29", "O 143 (Ga3) 3.61 5.95 5.93 5.47 6.18 0.20", "Ga 52 (5 O) 3.64 -11.8 -9.5 -9.7 -9.9 0.83", "O 130 (Ga4, was Ga3) 3.72 4.15 3.52 3.35 3.63 0.31", "Ga 38 (5 O) 3.74 -18.0 -22.7 -22.9 -23.6 0.19", "Ga 31 (5 O) 3.77 -26.9 -28.1 -28.4 -29.3 0.09", "O 105 (Ga3) 3.91 5.39 5.31 4.97 5.52 0.14", "O 178 (Ga3) 3.94 6.76 6.74 6.38 6.89 0.33", "Ga 60 (4 O) 3.97 8.1 -9.4 -9.5 -10.0 0.84", "O 163 (Ga3) 4.00 6.76 6.03 5.78 6.15 0.14", "O 177 (Ga3) 4.00 6.40 6.18 5.81 6.36 0.47"]}, "run_times": ["r²SCAN ground state, with core levels and field gradients, in VASP, 2 runs (180 to 181 atoms): 475 to 647 s each on 16 vCPUs (AMD EPYC, Intel Xeon).", "LAK ground state, with core levels and field gradients, in VASP (181 atoms): 941 s on 16 vCPUs (AMD EPYC).", "HSE06 ground state, with core levels and field gradients, in VASP (181 atoms): 2,088 s on 16 vCPUs (Intel Xeon)."]}